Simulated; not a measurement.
{"formula": "VPN3", "space_group": "Amm2", "property": "magnetic moments under pressure", "method": {"name": "r²SCAN, from cells of slightly less and more volume with the shape and atoms relaxed, at 0 K", "program": "dft", "known_error": "In our tests of r²SCAN on three strongly magnetic metals, the net moment's fall with pressure was within 12% of the measured one in two of them, but three times too small in YFe₂, and in 29 crystals whose d ln m/d ln V was 1 or more, another meta-GGA found no magnetic order in half, and typically differed by a factor of two in the rest."}, "notes": ["The remaining notes are on the crystal's structure and ground state.", "r²SCAN can give a metal moments that are too large, or that the real one lacks, and can choose the wrong order."], "caution": "The crystal's structure or ground state is in some doubt; see the notes after the results.", "structure": {"cell": {"a": 2.736, "b": 5.222, "c": 8.59}, "sites": [["V", "2a", 0, 0, 0], ["P", "2b", 0.5, 0, 0.3383], ["N", "2a", 0, 0, 0.2262], ["N", "4e", 0.5, 0.2411, 0.9395]], "relaxed_in": "r²SCAN", "starting_structure": "a calculated one from the Alexandria database"}, "values": {"log_moment_slope_with_log_volume": 1.63, "hydrostatic_bulk_modulus_GPa": 200}, "ground_state": {"method": "r²SCAN", "program": "dft", "energy_above_hull_meV_per_atom": 61, "magnetic_order": "ferromagnetic", "kind_of_order_is_decided_in_this_method": false}, "notes_on_the_results": {"notes": ["With 2% less and more volume (steps of 0.02 in ln V), and the shape and atoms relaxed, in the same magnetic order, the pressure changes by +4.15 and −3.84 GPa, which is a bulk modulus of 200 GPa. Each 1% of volume changes a by 0.23%, b by 0.22% and c by 0.54%.", "The integral of the spin density's size, which is 0.25 μB per atom, changes by −3.50% when squeezed and by +3.04% when stretched, so d ln m/d ln V is 1.63. The net moment changes by −0.016 and +0.009 μB per formula unit.", "The remaining notes are on the crystal's structure and ground state.", "The magnetic order is undecided, since the lowest states are too close to rank with confidence.", "The ground state's bands, in r²SCAN, touch or overlap only slightly, and that functional can close a real gap."]}, "run_times": {"this_property": ["r²SCAN relaxation in a fixed cell, 8 runs (5 atoms, 1,500 k-points, spin-polarised): from 13 s (4 steps) to 32 s (5 steps) on 16 vCPUs, summing to 2.8 min."]}}